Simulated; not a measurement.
{"formula": "Na2Eu(CO3)F3", "space_group": "Pbca", "property": "band gap", "method": {"name": "HSE06, without phonons or spin–orbit coupling", "program": "dft", "known_error": "We have no test on trivalent europium, whose empty 4f level may set the gap, and in our tests on three chalcogenides of divalent europium, whose gaps start from 4f levels, HSE06 was 1 to 1.5 eV narrower than the measured gap."}, "notes": ["HSE06 with spin–orbit coupling isn't set up here for magnets.", "Spin–orbit coupling, which is left out, splits a partly filled f shell, and may change this gap markedly.", "The remaining notes are on the crystal's structure and ground state.", "r²SCAN puts Eu's filled 4f levels too high, which narrows the gap of a compound of divalent Eu or closes it, and its volume can be 5% too small. It also binds trivalent Eu too weakly, by about 0.6 eV for each Eu atom beyond its usual error, in our test against measurement.", "r²SCAN can choose the wrong magnetic order, or give one to a crystal that really has none."], "caution": "The crystal's structure or ground state is in some doubt; see the notes after the results.", "structure": {"cell": {"a": 6.59, "b": 10.745, "c": 14.116}, "sites": [["Na", "8c", 0.0562, 0.0091, 0.1047], ["Na", "8c", 0.2475, 0.7187, 0.7556], ["Eu", "8c", -0.0036, 0.1851, 0.4837], ["C", "8c", -0.0013, 0.0175, 0.3218], ["O", "8c", 0.0104, 0.5612, 0.7557], ["O", "8c", 0.0431, 0.1332, 0.3115], ["O", "8c", 0.0646, 0.0145, 0.5939], ["F", "8c", 0.1553, 0.6214, 0.4812], ["F", "8c", 0.1891, 0.2164, 0.1036], ["F", "8c", 0.2028, 0.1609, 0.9172]], "relaxed_in": "r²SCAN", "starting_structure": "a measured one from the Crystallography Open Database"}, "values": {"band_gap_eV": 3.08, "gap_type": "direct", "valence_top_at": "Γ", "conduction_bottom_at": "Γ", "least_direct_gap_eV": 3.08, "band_gap_with_spin_orbit_eV": null}, "ground_state": {"method": "r²SCAN", "program": "dft", "energy_above_hull_meV_per_atom": 0, "band_gap_eV": 0.63, "magnetic_order": "ferromagnetic", "kind_of_order_is_decided_in_this_method": false}, "notes_on_the_results": {"notes": ["Both edges belong to the majority spin.", "The remaining notes are on the crystal's structure and ground state.", "Its Eu has a moment of about 6 μB, which marks it as trivalent, or nearly so. The real trivalent ion has no moment in its ground state, since its orbital moment, which is left out here, cancels its spin. r²SCAN also puts its one empty majority-spin 4f level at or just above the Fermi level, which closes any real gap or makes it far too narrow.", "The magnetic order is undecided, since the lowest states are too close to rank with confidence."]}, "run_times": {"this_property": ["HSE06 single point with band energies (80 atoms, 4 k-points, bands at 7 k-points, spin-polarised): 6.7 min on 32 vCPUs (Intel Xeon)."]}}